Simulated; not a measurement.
{"formula": "Ag3In", "space_group": "Pm-3m", "property": "electron–phonon coupling and superconductivity", "method": {"name": "Harmonic phonons and their coupling to the electrons by linear response in r²SCAN, without spin–orbit coupling, and then the isotropic Eliashberg equations, with an assumed μ* of 0.13, the conventional value (arXiv:cond-mat/9604124), which we take at the phonons' root mean square energy", "program": "dft", "known_error": "In our tests on 39 superconductors it gave 0.3 to 5.5 times the measured transition temperature, and typically 1.3 times, on 20 its λ was typically 1.5 times the value inferred from experiment, and a few metals that hardly superconduct, or don't, got transitions of up to 12 K."}, "notes": ["The mesh of phonons stands for a supercell 13 Å wide. The electrons' smearing of 0.4 eV, with which the phonons were calculated, can hide a weak charge-density wave. For the sums over the Fermi surface, the phonons and their coupling were interpolated onto a much denser mesh.", "A transition temperature of zero means that none was found down to 0.1 K.", "The remaining notes are on the crystal's structure and ground state.", "A real form can lie above another if it is made at high pressure or temperature. DFT can also misrank two forms, as r²SCAN puts rutile above anatase, and hcp Co above bcc."], "caution": "Some of these results are doubtful; see the notes after them.", "values": {"electron_phonon_coupling_lambda": 0.36, "lambda_by_the_element_that_moves": {"Ag": 0.27, "In": 0.09}, "three_lowest_branches_share_of_lambda_percent": 45, "most_strongly_coupled_share_of_the_zone_that_gives_half_of_lambda_percent": 43, "superconducting_temperature_K": 0.0, "superconducting_temperature_at_other_mu_star_K": {"0.10": 0.18, "0.16": 0}, "superconducting_temperature_anisotropic_K": 0.0, "sommerfeld_coefficient_with_phonon_enhancement_mJ_per_K2_per_mol_of_formula_units": 3.7, "states_of_both_spins_at_fermi_level_per_eV_per_atom": 0.29, "plasma_energy_eV": 8.6, "root_mean_square_fermi_speed_1e6_m_per_s": 1.34, "coupling_weighted_logarithmic_mean_phonon_energy_meV": 8.5, "coupling_weighted_root_mean_square_phonon_energy_meV": 10, "lambda_times_mean_square_phonon_energy_meV2": 39, "phonon_energy_below_which_half_of_lambda_lies_meV": 9.0, "highest_phonon_energy_meV": 20}, "structure": {"cell": {"a": 4.186}, "sites": [["Ag", "3c", 0, 0.5, 0.5], ["In", "1a", 0, 0, 0]], "relaxed_in": "r²SCAN", "starting_structure": "a measured one from the Crystallography Open Database"}, "ground_state": {"method": "r²SCAN", "program": "dft", "energy_above_hull_meV_per_atom": 13, "magnetic_order": "none"}, "notes_on_the_results": {"notes": ["With an eighth of the points on the mesh for the Fermi surface, λ comes out within 1%. The full mesh's density of states is within 3% of the converged one. The phonons' own mesh wasn't refined. The phonons were calculated directly at none of the wavevectors that would double the primitive cell, so an instability there could be missed.", "The remaining notes are on the crystal's structure and ground state.", "The crystal lies 13 meV per atom above another structure of this formula, one built by analogy with a form of Au₃In, in space group Pmmn."]}, "run_times": {"this_property": ["r²SCAN single point (4 atoms, 128 k-points): 6 s on 4 vCPUs (Intel Xeon).", "r²SCAN relaxation, 2 runs (4 atoms): 7 s (500 k-points, 4 steps) and 14 s (2,916 k-points, 5 steps) on 4 vCPUs (Intel Xeon).", "r²SCAN DFPT electron–phonon coupling with its ground state, Boltzmann resistivity and Eliashberg equations (4 atoms, 9×9×9 k-mesh, 3×3×3 q-mesh, 24×24×24 fine k- and q-mesh): 3.0 min on 16 vCPUs (Intel Xeon).", "Together these used 50 vCPU-minutes."]}}